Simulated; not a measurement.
{"formula": "InSn2Bi", "space_group": "P4/mmm", "property": "plasma frequency and Fermi velocity", "method": {"name": "r²SCAN+rVV10", "program": "The DFT code and BoltzTraP2 26.3.1", "known_error": "In our tests on 28 metals, its plasma frequencies missed the measured ones by 13% in the median and were mostly too high, most of all in the magnets Fe and FeSn, at 1.7 and 2.6 times the measured."}, "notes": ["BoltzTraP2 interpolated the bands from 15925 irreducible k-points. The sums over the Fermi surface are at 300 K, without spin–orbit coupling. The plasma frequency is Drude's, unscreened. All electrons are taken to have one mean free path λ, which isn't calculated. Correlations that make electrons heavier are left out."], "caution": "The crystal's structure or ground state is in some doubt; see the notes after the results.", "values": {"plasma_frequency_eV": 7.44, "rms_fermi_velocity_1e5_m_per_s": 11.0, "resistivity_times_mean_free_path_1e-16_ohm_m2": 10.5, "lowest_plasma_frequency_eV": 7.11, "highest_plasma_frequency_eV": 8.07, "resistivity_times_mean_free_path_along_best_axis_1e-16_ohm_m2": 9.32, "resistivity_times_mean_free_path_along_worst_axis_1e-16_ohm_m2": 11.3}, "structure": {"cell": {"a": 4.809, "c": 4.833}, "sites": [["In", "1a", 0, 0, 0], ["Sn", "2e", 0, 0.5, 0.5], ["Bi", "1c", 0.5, 0.5, 0]], "relaxed_in": "r²SCAN+rVV10", "starting_structure": "a calculated one from the Alexandria database"}, "ground_state": {"method": "r²SCAN+rVV10", "program": "dft", "energy_above_hull_meV_per_atom": 162, "magnetic_order": "none"}, "notes_on_the_results": {"notes": ["The plasma frequency is 7.11 eV in the ab plane and 8.07 along c, with a root mean square of 7.44. On their own k-mesh, these sums have 0.49 states per eV and atom at the Fermi level.", "The resistivity times λ is 11.3 × 10⁻¹⁶ Ω m² in the ab plane and 9.32 along c, with a harmonic mean of 10.5.", "The remaining notes are on the crystal's structure and ground state.", "The crystal's relaxation moved far from the starting structure."]}, "run_times": {"this_property": ["r²SCAN+rVV10 single point with band energies, 2 runs (4 atoms, 392 k-points): 10 s (bands at 75 k-points) and 12 s (bands at 180 k-points) on 4 vCPUs (AMD EPYC).", "r²SCAN+rVV10 single point with band energies, 17 runs (4 atoms, 392 k-points): from 7 s (bands at 320 k-points) to 31 s (bands at 3,185 k-points) on 16 vCPUs (AMD EPYC), summing to 5.1 min.", "BoltzTraP2, band interpolation and Boltzmann transport, 5 runs (4 atoms, 5 bands): from 9 s (75 irreducible k-points) to 62 s (2,835 irreducible k-points) on 4 vCPUs (AMD EPYC), summing to 1.8 min.", "BoltzTraP2, band interpolation and Boltzmann transport, 2 runs (4 atoms, 5 bands): 4.5 min (7,714 irreducible k-points) and 28 min (15,925 irreducible k-points) on 32 vCPUs (Intel Xeon).", "Together these used 19 vCPU-hours."]}}